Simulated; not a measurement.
{"formula": "Pb3Al2F12", "space_group": "P2_1/c", "property": "relaxed structure and formation energy", "method": {"name": "r²SCAN", "program": "dft", "known_error": "On oxides and halides in our tests, it missed measured formation enthalpies by 0.07 eV per atom and volumes by 1% on average. Its competing phases and elements may have used any of our builds. Put on one zero, their energies agreed within 0.13 meV per atom in nine of ten, but about one magnetic run in fifty ended in another state."}, "notes": ["A learned potential took the relaxation's first steps, and DFT finished it. No distortion of lower symmetry was looked for, except any that an order of spins or orbitals brings, so the crystal may be unstable against one.", "The values with spin–orbit coupling rest on a further run, with no atom moved. All the others leave it out. In our tests on four compounds of Pb, formation energies lay 0.12 eV per atom below measured enthalpies on average without the coupling, and 0.03 below with it.", "The hull is built from a list of measured and predicted phases of these elements, in the same method. Most of those were relaxed by a learned potential and then loosely by DFT, which in a few left the potential's cell as it was.", "Without spin–orbit coupling, which lowers free atoms of Tl, Pb, Bi and Po, the cohesive energy is too high.", "A label such as Pb1 counts that element's sites, in the structure's order.", "The formation energy is relative to fcc Pb, fcc Al and F₂ molecules.", "Our list of phases has no other structure of this formula, so none was compared.", "Without spin–orbit coupling, the gap in r²SCAN of a halide of Tl or Pb is typically about 10% too narrow.", "With spin–orbit coupling a gap in r²SCAN is usually too narrow, so it needn't be nearer the real one than the gap without."], "caution": "Some of these results are doubtful; see the notes after them.", "structure": {"cell": {"a": 9.424, "b": 9.576, "c": 13.72, "beta": 132.63}, "sites": [["Pb", "4e", 0.1554, 0.1158, 0.171], ["Pb", "4e", 0.2118, 0.5023, 0.0016], ["Pb", "4e", 0.2689, 0.7153, 0.2866], ["Al", "4e", 0.2285, 0.1383, 0.9183], ["Al", "4e", 0.4457, 0.6496, 0.6276], ["F", "4e", 0.052, 0.6338, 0.0576], ["F", "4e", 0.0659, 0.0819, 0.9372], ["F", "4e", 0.063, 0.2299, 0.3011], ["F", "4e", 0.1356, 0.0147, 0.7921], ["F", "4e", 0.2402, 0.7152, 0.4666], ["F", "4e", 0.28, 0.5351, 0.8417], ["F", "4e", 0.2995, 0.5967, 0.6599], ["F", "4e", 0.3382, 0.2363, 0.5489], ["F", "4e", 0.3427, 0.0815, 0.7179], ["F", "4e", 0.4015, 0.2022, 0.906], ["F", "4e", 0.4134, 0.0175, 0.0489], ["F", "4e", 0.4841, 0.6775, 0.1941]], "relaxed_in": "r²SCAN", "before_relaxation": {"source": "a measured one from the Crystallography Open Database", "space_group": "P2_1/c", "cell": {"a": 9.435, "b": 9.61, "c": 13.75, "beta": 132.74}, "sites": [["Pb", "4e", 0.1539, 0.1158, 0.1709], ["Pb", "4e", 0.2126, 0.5019, 0.0015], ["Pb", "4e", 0.2689, 0.7164, 0.2845], ["Al", "4e", 0.2286, 0.1383, 0.9175], ["Al", "4e", 0.445, 0.649, 0.6269], ["F", "4e", 0.053, 0.632, 0.058], ["F", "4e", 0.064, 0.085, 0.934], ["F", "4e", 0.064, 0.228, 0.301], ["F", "4e", 0.134, 0.016, 0.792], ["F", "4e", 0.242, 0.716, 0.467], ["F", "4e", 0.283, 0.535, 0.841], ["F", "4e", 0.294, 0.597, 0.655], ["F", "4e", 0.339, 0.236, 0.547], ["F", "4e", 0.347, 0.079, 0.719], ["F", "4e", 0.402, 0.201, 0.906], ["F", "4e", 0.411, 0.018, 0.047], ["F", "4e", 0.483, 0.679, 0.194]]}}, "values": {"formation_energy_eV_per_atom": -3.2, "energy_above_hull_meV_per_atom": 0, "cohesive_energy_eV_per_atom": 4.74, "band_gap_eV": 5.75, "gap_is_direct": false, "least_direct_gap_eV": 5.78, "density_g_per_cm3": 6.59, "volume_Å3_per_atom": 13.4, "magnetic_order": "none", "formation_energy_with_spin_orbit_eV_per_atom": -3.132, "band_gap_with_spin_orbit_eV": 5.19, "least_direct_gap_with_spin_orbit_eV": 5.21, "dimensions_of_bonding": 3, "is_polar": false, "nearest_neighbours_Å": {"Al–F": 1.76, "Pb–F": 2.29}, "neighbours": {"Pb1": "6 F at 2.29 to 2.73 Å [2 more F at 2.95 to 2.97 Å]", "Pb2": "7 F at 2.41 to 2.79 Å [2 more F at 3.02 to 3.04 Å]", "Pb3": "8 F at 2.44 to 2.91 Å [2 more F at 3.06 to 3.12 Å]", "Al1 and Al2": "6 F at 1.76 to 1.86 Å [AlF₆ octahedron, angles 86 to 93°]", "F1": "3 Pb (1 at 2.41, 1 at 2.44 and 1 at 2.45 Å)", "F2, F3, F5, F7 and F12": "1 Al at 1.78 to 1.81 Å and 2 Pb at 2.44 to 2.79 Å", "F4 and F9": "1 Al at 1.76 to 1.78 Å and 1 Pb at 2.45 to 2.56 Å (Al–F–Pb 133 to 143°)", "F6": "3 Pb (1 at 2.29, 1 at 2.49 and 1 at 2.69 Å)", "F8": "1 Al at 1.79 Å and 2 Pb at 2.45 and 2.77 Å", "F10": "2 Al at 1.85 and 1.86 Å (144° apart)", "F11": "2 Al at 1.83 and 1.84 Å (143° apart) and 1 Pb at 2.91 Å"}, "shortest_distances_of_other_pairs_Å": {"Al–Al": 3.48, "Pb–Al": 3.57, "Pb–Pb": 3.96}, "lowest_mixture_of_other_formulas": [{"formula": "Pb5Al3F19", "space_group": "I4cm", "share_of_atoms": 0.794, "formation_energy_eV_per_atom": -3.163, "structure_is_from": "the Materials Project"}, {"formula": "PbAlF5", "space_group": "P2_12_12_1", "share_of_atoms": 0.206, "formation_energy_eV_per_atom": -3.326, "structure_is_by_analogy": true}], "energy_above_that_mixture_meV_per_atom": -4}, "measured": ["Measured at 293 K: a = 9.435 Å, b = 9.610 Å, c = 13.750 Å and β = 132.74° (Decap et al., Zeitschrift für anorganische und allgemeine Chemie, 1994; COD 1546071). The relaxed volume is 0.5% smaller. In the measured cell, the relaxed fractional coordinates put every atom within 0.05 Å of its measured place.", "Measured: volume 13.47 Å³/atom (293 K, diffraction)."], "notes_on_the_results": {"notes": ["Through its 6 F, Pb1 shares edges with 2 Pb, and corners with 3 Pb (Pb–F–Pb 118 to 122°) and 5 Al. Through its 7 F, Pb2 shares edges with 2 Pb and 1 Al, and corners with 5 Pb and 2 Al. Through its 8 F, Pb3 shares edges with 2 Pb and 1 Al, and corners with 4 Pb and 5 Al. Through its 6 F, each Al shares an edge with 1 Pb, and corners with 6 Pb and 2 Al (Al–F–Al 143 to 144°).", "The relaxed crystal is itself among the listed phases, one from the Materials Project, and the Materials Project or the COD lists a sample in its space group.", "No moments survive from a start with parallel spins.", "The band gap is indirect, from a point near k = (0.33, 0, −0.56) to Γ. At their nearest, the two edges' k-points lie 0.26 Å⁻¹ apart. The least direct gap lies at Γ. Here k is in the reciprocal axes of the conventional cell.", "Its band edges weren't searched for again with spin–orbit coupling, so its gap with that may be too wide."]}, "run_times": {"relaxation_and_ground_state": ["The learned potential PET-MAD, first guess at the structure, which DFT may not use (68 atoms): 12 s on 4 vCPUs (Intel Xeon).", "r²SCAN single point, 3 runs (68 atoms): from 7 s (8 k-points) to 30 s (54 k-points) on 16 vCPUs (AMD EPYC), summing to 57 s.", "r²SCAN relaxation (68 atoms, 12 k-points, 5 steps): 18 s on 16 vCPUs (AMD EPYC).", "r²SCAN single point with band energies, 2 runs (68 atoms, 12 k-points): 25 s (bands at 20 k-points) and 48 s (bands at 57 k-points) on 16 vCPUs (AMD EPYC).", "r²SCAN+SOC single point with band energies (68 atoms, 8 k-points, bands at 14 k-points): 48 s on 16 vCPUs (AMD EPYC).", "Together these used 53 vCPU-minutes."]}}